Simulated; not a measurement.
{"formula": "Nb2V3Ga", "space_group": "R-3m", "property": "electric field gradients and quadrupole couplings", "method": {"name": "r²SCAN", "program": "dft", "known_error": "In our tests on 74 crystals, 83 quadrupole couplings of various elements lay typically 10% from the measured ones, and within 25% four times in five, though small ones can be far off."}, "notes": ["The gradients are for atoms at rest. Vzz is the tensor's principal value of largest size. A coupling is the size of eQVzz/h, for the isotope's tabulated quadrupole moment Q (Stone, IAEA, INDC(NDS)-0833, 2021)."], "caution": "Some of these results are doubtful; see the notes after them.", "structure": {"cell": {"a": 4.901, "c": 13.025}, "sites": [["Nb", "6c", 0, 0, 0.3743], ["V", "9d", 0.5, 0, 0.5], ["Ga", "3a", 0, 0, 0]], "relaxed_in": "r²SCAN", "starting_structure": "a calculated one from the Alexandria database"}, "values": {"sites": {"Nb": {"Vzz_1e21_V_per_m2": -2.17, "asymmetry": 0.0, "isotope": "93Nb", "quadrupole_coupling_size_MHz": 16.8, "highest_NQR_line_MHz": 2.8}, "V": {"Vzz_1e21_V_per_m2": 3.16, "asymmetry": 0.12, "isotope": "51V", "quadrupole_coupling_size_MHz": 3.97, "highest_NQR_line_MHz": 0.849}, "Ga": {"Vzz_1e21_V_per_m2": -4.36, "asymmetry": 0.0, "Vzz_axis": "along c", "isotope": "69Ga", "quadrupole_coupling_size_MHz": 18.0, "highest_NQR_line_MHz": 9.02}}}, "ground_state": {"method": "r²SCAN", "program": "dft", "energy_above_hull_meV_per_atom": 33, "magnetic_order": "none"}, "notes_on_the_results": {"notes": ["By Löwdin's projections, Ga's p orbital along the axis of Vzz holds 0.94 electrons, and the two across it 0.92 each on average. These counts move charge from anions to cations, so they compare only between sites with like neighbours, and to about 0.03 electron. In our tests an imbalance of under 0.2 electron followed the gradient poorly.", "At Nb and V, a coarser mesh of k-points may change the gradient by up to a quarter, or by 0.04 × 10²¹ V/m² where it is small.", "The remaining notes are on the crystal's structure and ground state.", "Another structure of this formula, one built by analogy with a form of Nb₂V₃Fe, in space group P6_3/mmc, lies 8 meV per atom below the crystal."]}, "run_times": {"this_property": ["r²SCAN single point with electric field gradients (6 atoms, 17×17×17 k-mesh): 12 s on 16 vCPUs (Intel Xeon).", "r²SCAN single point with electric field gradients (6 atoms, 13×13×13 k-mesh): 26 s on 4 vCPUs (Intel Xeon).", "r²SCAN single point (6 atoms, 1,024 k-points): 19 s on 4 vCPUs (Intel Xeon).", "Together these used 6.2 vCPU-minutes."]}}